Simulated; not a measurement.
{"material": "perovskite LaErO₃, stress-free", "wanted": "its permittivity, soft modes and gap, as a capacitor's dielectric", "series": ["perovskite LaMO₃, stress-free: M changes"], "method": "Plane-wave PAW DFT in VASP 6.6.1 (a patched build, r10), at 0 K and without spin, in a neutral periodic cell, La₄Er₄O₁₂. It has a cutoff of 600 eV, mostly the GW potentials, a correction for Pulay stress, and 16 k-points, moved a quarter of a step off Γ. The 4f shell of Er is held in the core. The learned potential PET-MAD searched for distortions from 34 shaken starts, and PBEsol relaxed its lowest minimum. Each functional relaxed the atoms and the lattice itself, and went on downhill wherever a vibration at Γ was unstable, alone or with a strain, whose stiffness was taken from the learned potential. So only distortions with this cell's period were tried. Force constants are by central differences: along all 57 directions in PBEsol, and along the soft and polar ones (12 in r²SCAN+rVV10 and 12 in the LDA) in the others, with PBEsol's between the rest. Optical permittivities and Born charges are by perturbation theory, which VASP doesn't have for meta-GGAs. So each permittivity that is labelled r²SCAN+rVV10 has that functional's structure and forces, but PBEsol's optical part and Born charges on that structure. For fields of 1 MV/cm, the atoms are relaxed at fixed strain under the field's forces on their zero-field Born charges, with the symmetry that the field leaves. Gaps are on a finer mesh through Γ. A hybrid's is for the r²SCAN+rVV10 structure, as PBEsol's gap there plus the hybrid's change from it on a coarse mesh. The dielectric-dependent hybrid is PBE0 with its share of exact exchange set to 1 over PBEsol's mean optical permittivity there.", "definitions": "Permittivities are relative and at fixed strain, for one domain with classical ions at 0 K, and have no part from moving walls, hopping defects or carriers. a, b and c are the conventional axes of the ideal perovskite structure, as this cell deforms them. Where it shears them, values along a, b and c are along the three perpendicular directions that lie nearest to them. A mean is a third of the trace. A numerical range is for every force constant being 0.1 eV/Å² stiffer or softer, and a permittivity is given as over a value where a direction that carries a dipole is too flat to resolve. The permittivity between two fields is the change in electric displacement over the change in field, each applied to the relaxed cell. An axis's soft mode is the lowest transverse vibration that gives at least a tenth of the ions' permittivity along it, or else the one that gives most. Where several give about a tenth, a slight change in the forces can change which that is. A negative frequency is an imaginary one. A polar distortion is one that allows a polarisation which the ions on their ideal sites wouldn't, and may be only a dopant's off-centring. Shifts are from the nearest ideal sites, less the anions' mean shift. Their polarisation has no part from the electrons, and includes that of the atoms that move around a dopant or vacancy, which isn't ferroelectricity. Space groups hold within 0.012 Å, and coordinations are Hoppe's effective ones. A cell's framework is the bonds of the cations on Er's sites, up to 1.3 times each one's mean length. The cell counts as its phase while it keeps most of the ideal framework's bonds, gains few others, and keeps roughly its shape, so it may be tilted, distorted, or rebuilt around a dopant.", "known_errors": ["Against measurements, where the first method is judged by marks that were set beforehand. In these checks alone, a cell with any polar distortion counts as having a 1/ε of 0, since none of the measured crystals is ferroelectric.", "1/ε of zirconates, hafnates, scandates and like perovskites at room temperature, in r²SCAN+rVV10, PBEsol and the LDA: 22 values are off by a mean 10%, 13% and 11%, or with signs −2.5%, −8% and −2.3% (mark 20%). That passes.", "1/ε between undoped oxides or their axes, in r²SCAN+rVV10, PBEsol and the LDA: 20 changes are off by 23%, 24% and 26% of their mean size (mark 50%); the sign is right in 20, 20 and 20 of 20 (mark 80%). That passes. Scored again afterwards, with each polar cell's own permittivity: 20 changes are off by 24%, 26% and 26% of their mean size; the sign is right in 20, 19 and 20 of 20.", "The permittivity in a field has no check against measurements for such oxides.", "Undoped oxides' soft modes at room temperature, in r²SCAN+rVV10, PBEsol and the LDA: 11 values are off by a mean 17%, 27% and 15%, or with signs −14%, −27% and −9% (mark 15%). That misses.", "Undoped oxides' lattice constants at room temperature, in r²SCAN+rVV10, PBEsol and the LDA: 12 values are off by a mean 0.2%, 0.3% and 1.2%, or with signs −0.2%, −0.3% and −1.2% (mark 0.5%). That passes.", "Undoped oxides' optical permittivity, which for the first method is PBEsol's on its structure, in r²SCAN+rVV10, PBEsol and the LDA: 7 values are off by a mean 15%, 16% and 15%, or with signs 15%, 16% and 15% (mark 10%). That misses.", "Undoped oxides' gaps, mostly optical ones, in HSE06, the dielectric-dependent hybrid, r²SCAN+rVV10, PBEsol and the LDA: 18 values are off by a mean 8%, 6%, 29%, 42% and 40%, or with signs −2.6%, 3.0%, −29%, −42% and −40% (mark 10%); 11 changes are off by 38%, 20%, 38%, 48% and 43% of their mean size (mark 50%); the sign is right in 10, 11, 10, 9 and 10 of 11 (mark 80%). That passes.", "A ferroelectric cell's permittivity is that of one frozen domain. So a dopant or strain that makes it more polar can lower it here, and yet raise it at room temperature, by bringing the Curie point nearer. No such permittivity has a check against measurements.", "A finer k-mesh moved a soft mode's force constant by up to 0.1 eV/Å² in rutile, anatase and SrTiO₃, which is about 3% of a permittivity of 100, and 30% of one of 1,000. Equivalent axes can differ by as much. Four cases were repeated whole on finer meshes, which moved their gaps by under 1%.", "In the first 63 repeats in Quantum ESPRESSO, with other potentials, PBEsol's 1/ε differed by a median 3%. Soft crystals differed more: KTaO₃'s permittivity was about 330 here and 2,500 there, and BaO's 109 and 75.", "The learned potential slightly favours polar forms. Of the first 135 cells that were searched again from another seed, two ended lower, by 1 and 4 meV per formula unit. "], "static_permittivity_along_a_b_c": {"r²SCAN+rVV10": [29.3, 29.3, 42.5], "PBEsol": [30.7, 30.7, 50.6], "LDA": [29.0, 29.0, 46.7]}, "mean_static_permittivity": {"r²SCAN+rVV10": 33.7, "PBEsol": 37.4, "LDA": 34.9}, "principal_static_permittivities": {"r²SCAN+rVV10": [27.5, 31.2, 42.5], "PBEsol": [28.8, 32.7, 50.6], "LDA": [27.1, 30.8, 46.7]}, "optical_permittivity_along_a_b_c": {"PBEsol on the r²SCAN+rVV10 structure": [4.74, 4.74, 4.51], "PBEsol": [4.74, 4.74, 4.5], "LDA": [4.77, 4.77, 4.52]}, "along c (the most polarisable axis in PBEsol)": {"static_permittivity's_numerical_range": {"r²SCAN+rVV10": [38.8, 47.4], "PBEsol": [44.8, 59.4], "LDA": [41.9, 53.4]}, "permittivity_between_fields_of_±1_MV_per_cm": {"r²SCAN+rVV10": 42.9, "PBEsol": 51.7, "LDA": 46.6}, "polarisation_gained_in_each_field_uC_per_cm2": {"r²SCAN+rVV10": [3.71, 3.71], "PBEsol": [4.49, 4.49], "LDA": [4.04, 4.04]}, "energy_stored_in_each_field_J_per_cm3": {"r²SCAN+rVV10": [1.85, 1.85], "PBEsol": [2.26, 2.26], "LDA": [2.02, 2.02]}}, "soft_mode_along_a_b_c_per_cm": {"r²SCAN+rVV10": [126, 126, 77], "PBEsol": [123, 123, 68], "LDA": [128, 128, 74]}, "its_share_of_the_ions'_permittivity": {"r²SCAN+rVV10": [0.22, 0.22, 0.6], "PBEsol": [0.22, 0.22, 0.67], "LDA": [0.23, 0.23, 0.65]}, "the_cell's_lowest_and_highest_optical_vibration_per_cm": {"PBEsol": [68, 621]}, "gap_eV": {"r²SCAN+rVV10": 5.04, "PBEsol": 4.44, "LDA": 4.37, "HSE06": 6.45, "dielectric-dependent hybrid": 6.84}, "dielectric-dependent_hybrid's_share_of_exact_exchange": 0.215, "space_group": {"r²SCAN+rVV10": "Pnma", "PBEsol": "Pnma", "LDA": "Pnma"}, "a_b_c_A": {"r²SCAN+rVV10": [4.195, 4.195, 4.202], "PBEsol": [4.178, 4.178, 4.194], "LDA": [4.149, 4.149, 4.152]}, "angles_deg": {"r²SCAN+rVV10": [90.0, 90.0, 91.9], "PBEsol": [90.0, 90.0, 91.9], "LDA": [90.0, 90.0, 91.9]}, "volume_per_formula_unit_A3": {"r²SCAN+rVV10": 73.91, "PBEsol": 73.18, "LDA": 71.42}, "mean_polar_shift_of_Er_along_a_b_c_A": {"r²SCAN+rVV10": [0.0, 0.0, 0.0], "PBEsol": [0.0, 0.0, 0.0], "LDA": [0.0, 0.0, 0.0]}, "mean_angle_at_the_anions_that_join_octahedra_deg": {"r²SCAN+rVV10": 140.7, "PBEsol": 140.1, "LDA": 140.3}, "what_explains_them_in_r²SCAN+rVV10": {"by_element": {"La": {"mean_bond_A": 2.469, "shortest_bond_A": 2.362, "coordination": 5.5, "largest_shift_A": 0.31, "mean_PBEsol_born_charge_along_a_b_c_e": [4.29, 4.29, 3.75]}, "Er": {"mean_bond_A": 2.228, "shortest_bond_A": 2.213, "coordination": 6.0, "largest_shift_A": 0.0, "mean_PBEsol_born_charge_along_a_b_c_e": [3.95, 3.95, 3.86]}, "O": {"largest_shift_A": 0.79, "mean_PBEsol_born_charge_along_a_b_c_e": [-2.74, -2.74, -2.54]}}, "framework's_bonds": {"ideal": 24, "lost": 0, "new": 0}, "valence_edge": {"over_the_mean_potential_at_the_oxygen_cores_eV": 121.38, "elements'_shares": {"O": 0.85, "Er": 0.1, "La": 0.06}}, "conduction_edge": {"over_the_mean_potential_at_the_oxygen_cores_eV": 126.41, "elements'_shares": {"La": 0.64, "Er": 0.33}}}, "r²SCAN+rVV10_structure": {"cell_A": [[4.125, 4.125, 0.0], [4.264, -4.264, 0.0], [0.0, 0.0, -8.404]], "fractional_positions": {"La": "0.0146 0.0495 0.5000; 0.9854 0.9505 0.0000; 0.4854 0.5495 0.5000; 0.5146 0.4505 0.0000", "Er": "0.0000 0.5000 0.7500; 0.0000 0.5000 0.2500; 0.5000 0.0000 0.7500; 0.5000 0.0000 0.2500", "O": "0.8758 0.4460 0.5000; 0.1242 0.5540 0.0000; 0.3073 0.3054 0.6843; 0.6242 0.9460 0.5000; 0.3073 0.3054 0.3157; 0.3758 0.0540 0.0000; 0.1927 0.8054 0.6843; 0.1927 0.8054 0.3157; 0.8073 0.1946 0.8157; 0.6927 0.6946 0.8157; 0.8073 0.1946 0.1843; 0.6927 0.6946 0.1843"}}, "run_times": ["a search with the learned potential PET-MAD, 3 runs (10 to 20 atoms): 38 to 133 s each on 16 vCPUs (AMD EPYC).", "PBEsol relaxation in VASP, 6 runs (10 to 20 atoms): 70 to 317 s each on 16 vCPUs (AMD EPYC, Intel Xeon).", "PBEsol forces on displaced atoms in VASP, 2 runs (20 atoms): 957 to 1,014 s each on 16 vCPUs (AMD EPYC).", "r²SCAN+rVV10 relaxation in VASP, 3 runs (10 to 20 atoms): 188 to 988 s each on 16 vCPUs (AMD EPYC).", "PBEsol permittivity and Born charges by perturbation theory in VASP, 2 runs (20 atoms): 1,022 to 1,468 s each on 16 vCPUs (AMD EPYC).", "r²SCAN+rVV10 forces on displaced atoms in VASP, 2 runs (20 atoms): 907 to 1,017 s each on 16 vCPUs (AMD EPYC).", "LDA relaxation in VASP, 3 runs (10 to 20 atoms): 67 to 351 s each on 16 vCPUs (AMD EPYC).", "LDA forces on displaced atoms in VASP (20 atoms): 653 s on 16 vCPUs (AMD EPYC).", "r²SCAN+rVV10 relaxation under constant forces in VASP (20 atoms): 1,024 s on 16 vCPUs (Intel Xeon).", "r²SCAN+rVV10 levels on a fine mesh in VASP (20 atoms): 364 s on 16 vCPUs (AMD EPYC).", "PBEsol relaxation under constant forces in VASP (20 atoms): 244 s on 16 vCPUs (AMD EPYC).", "PBEsol levels on a fine mesh in VASP, 4 runs (10 to 20 atoms): 62 to 283 s each on 16 vCPUs (AMD EPYC).", "LDA permittivity and Born charges by perturbation theory in VASP (20 atoms): 1,552 s on 16 vCPUs (Intel Xeon).", "LDA relaxation under constant forces in VASP (20 atoms): 216 s on 16 vCPUs (AMD EPYC).", "LDA levels on a fine mesh in VASP (20 atoms): 139 s on 16 vCPUs (Intel Xeon).", "HSE06 single point in VASP, 2 runs (20 atoms): 357 to 441 s each on 32 vCPUs (AMD EPYC).", "dielectric-dependent hybrid single point in VASP (20 atoms): 349 s on 32 vCPUs (Intel Xeon).", "a hybrid's single point in VASP, with no result, 2 runs: 8,243 to 8,585 s each on 32 vCPUs (AMD EPYC).", "a relaxation with the learned potential PET-MAD (20 atoms): 44 s on 8 vCPUs (AMD EPYC)."]}